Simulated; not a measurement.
{"series": "Responses to fields and strains: AlN with n Zn on cation sites and n Hf on cation sites, in a cell of 48 formula units, as a film at +3% strain", "what_changes": "the number n", "about": "These values are gathered from the members' own records, and the series may have further members that aren't given here. A pair of members is compared in the methods that have both. The methods disagree on it if two put it in opposite orders, each by more than any stated margin, and it's otherwise too close to tell if one is within that margin. Signs are counted likewise. A percentage is null where the mean size is within the margin. Agreement between methods doesn't show that they're right.", "quantities": [{"quantity": "the wurtzite phase's static permittivity along c", "methods_and_checks": ["DFT, for one domain at 0 K, from structures that the learned potential PET-MAD proposed. Each functional has its own relaxations. Against measurements, the static permittivity of stress-free cells in r²SCAN+rVV10 had errors of −35 to +15% (9 values) in AlN and its alloys."], "members": [{"member": "n = 0 (Al48N48)", "r²SCAN+rVV10": 9.77, "r²SCAN": 9.76, "PBEsol": 10.56, "LDA": 10.27}, {"member": "n = 4 (Al40Zn4Hf4N48)", "r²SCAN+rVV10": 12.35, "r²SCAN": 12.35, "PBEsol": 13.44, "LDA": 13.08}, {"member": "n = 8 (Al32Zn8Hf8N48)", "r²SCAN+rVV10": 14.82, "r²SCAN": 14.79, "PBEsol": 16.22, "LDA": 15.84}], "agreement": {"margin": 0.05, "all methods": {"on_each_member's_sign": {"agree": 3, "disagree": 0}, "on_each_pair's_order": {"agree": 3, "disagree": 0}}, "r²SCAN against r²SCAN+rVV10": {"on_each_member's_sign": {"agree": 3, "disagree": 0}, "on_each_pair's_order": {"agree": 3, "disagree": 0}, "mean_difference": -0.0133, "mean_absolute_difference_as_percent_of_the_mean_size": 0.1, "mean_absolute_difference_in_changes_between_members_as_percent_of_their_mean_size": 0.6}, "PBEsol against r²SCAN+rVV10": {"on_each_member's_sign": {"agree": 3, "disagree": 0}, "on_each_pair's_order": {"agree": 3, "disagree": 0}, "mean_difference": 1.09, "mean_absolute_difference_as_percent_of_the_mean_size": 8.9, "mean_absolute_difference_in_changes_between_members_as_percent_of_their_mean_size": 12.1}, "LDA against r²SCAN+rVV10": {"on_each_member's_sign": {"agree": 3, "disagree": 0}, "on_each_pair's_order": {"agree": 3, "disagree": 0}, "mean_difference": 0.75, "mean_absolute_difference_as_percent_of_the_mean_size": 6.1, "mean_absolute_difference_in_changes_between_members_as_percent_of_their_mean_size": 10.3}}}, {"quantity": "the wurtzite phase's e33, in C/m²", "methods_and_checks": ["DFT, for one domain at 0 K, from structures that the learned potential PET-MAD proposed. Each functional has its own relaxations. Against measurements, the constants e of stress-free cells in r²SCAN+rVV10 had errors of −13 to +24% (14 values) in AlN and its alloys."], "members": [{"member": "n = 0 (Al48N48)", "r²SCAN+rVV10": 2.13, "r²SCAN": 2.08, "PBEsol": 2.25, "LDA": 2.32}, {"member": "n = 4 (Al40Zn4Hf4N48)", "r²SCAN+rVV10": 2.53, "r²SCAN": 2.44, "PBEsol": 2.7, "LDA": 2.8}, {"member": "n = 8 (Al32Zn8Hf8N48)", "r²SCAN+rVV10": 3.04, "r²SCAN": 2.95, "PBEsol": 3.23, "LDA": 3.32}], "agreement": {"margin": 0.015, "all methods": {"on_each_member's_sign": {"agree": 3, "disagree": 0}, "on_each_pair's_order": {"agree": 3, "disagree": 0}}, "r²SCAN against r²SCAN+rVV10": {"on_each_member's_sign": {"agree": 3, "disagree": 0}, "on_each_pair's_order": {"agree": 3, "disagree": 0}, "mean_difference": -0.0767, "mean_absolute_difference_as_percent_of_the_mean_size": 3.0, "mean_absolute_difference_in_changes_between_members_as_percent_of_their_mean_size": 4.4}, "PBEsol against r²SCAN+rVV10": {"on_each_member's_sign": {"agree": 3, "disagree": 0}, "on_each_pair's_order": {"agree": 3, "disagree": 0}, "mean_difference": 0.16, "mean_absolute_difference_as_percent_of_the_mean_size": 6.2, "mean_absolute_difference_in_changes_between_members_as_percent_of_their_mean_size": 7.7}, "LDA against r²SCAN+rVV10": {"on_each_member's_sign": {"agree": 3, "disagree": 0}, "on_each_pair's_order": {"agree": 3, "disagree": 0}, "mean_difference": 0.247, "mean_absolute_difference_as_percent_of_the_mean_size": 9.6, "mean_absolute_difference_in_changes_between_members_as_percent_of_their_mean_size": 9.9}}}, {"quantity": "the wurtzite phase's d33 with its plane clamped, in pm/V", "methods_and_checks": ["DFT, for one domain at 0 K, from structures that the learned potential PET-MAD proposed. Each functional has its own relaxations. Against measurements, the constants d of stress-free cells in r²SCAN+rVV10 had errors of −22 to +28% (9 values) in AlN and its alloys."], "members": [{"member": "n = 0 (Al48N48)", "r²SCAN+rVV10": 7.27, "r²SCAN": 7.08, "PBEsol": 8.55, "LDA": 8.44}, {"member": "n = 4 (Al40Zn4Hf4N48)", "r²SCAN+rVV10": 10.58, "r²SCAN": 10.12, "PBEsol": 12.71, "LDA": 12.64}, {"member": "n = 8 (Al32Zn8Hf8N48)", "r²SCAN+rVV10": 15.34, "r²SCAN": 14.84, "PBEsol": 18.17, "LDA": 17.59}], "agreement": {"margin": 0.05, "all methods": {"on_each_member's_sign": {"agree": 3, "disagree": 0}, "on_each_pair's_order": {"agree": 3, "disagree": 0}}, "r²SCAN against r²SCAN+rVV10": {"on_each_member's_sign": {"agree": 3, "disagree": 0}, "on_each_pair's_order": {"agree": 3, "disagree": 0}, "mean_difference": -0.383, "mean_absolute_difference_as_percent_of_the_mean_size": 3.5, "mean_absolute_difference_in_changes_between_members_as_percent_of_their_mean_size": 3.8}, "PBEsol against r²SCAN+rVV10": {"on_each_member's_sign": {"agree": 3, "disagree": 0}, "on_each_pair's_order": {"agree": 3, "disagree": 0}, "mean_difference": 2.08, "mean_absolute_difference_as_percent_of_the_mean_size": 18.8, "mean_absolute_difference_in_changes_between_members_as_percent_of_their_mean_size": 19.2}, "LDA against r²SCAN+rVV10": {"on_each_member's_sign": {"agree": 3, "disagree": 0}, "on_each_pair's_order": {"agree": 3, "disagree": 0}, "mean_difference": 1.83, "mean_absolute_difference_as_percent_of_the_mean_size": 16.5, "mean_absolute_difference_in_changes_between_members_as_percent_of_their_mean_size": 13.4}}}, {"quantity": "the wurtzite phase's thickness coupling kt², in %", "methods_and_checks": ["DFT, for one domain at 0 K, from structures that the learned potential PET-MAD proposed. Each functional has its own relaxations. Against measurements, the coupling of stress-free cells in r²SCAN+rVV10 had errors of −4 to +94% (7 values) in AlN and its alloys."], "members": [{"member": "n = 0 (Al48N48)", "r²SCAN+rVV10": 15.2, "r²SCAN": 14.6, "PBEsol": 17.1, "LDA": 17.7}, {"member": "n = 4 (Al40Zn4Hf4N48)", "r²SCAN+rVV10": 19.6, "r²SCAN": 18.4, "PBEsol": 22.4, "LDA": 23.4}, {"member": "n = 8 (Al32Zn8Hf8N48)", "r²SCAN+rVV10": 26.2, "r²SCAN": 25.0, "PBEsol": 29.0, "LDA": 29.4}], "agreement": {"margin": 0.15, "all methods": {"on_each_member's_sign": {"agree": 3, "disagree": 0}, "on_each_pair's_order": {"agree": 3, "disagree": 0}}, "r²SCAN against r²SCAN+rVV10": {"on_each_member's_sign": {"agree": 3, "disagree": 0}, "on_each_pair's_order": {"agree": 3, "disagree": 0}, "mean_difference": -1.0, "mean_absolute_difference_as_percent_of_the_mean_size": 4.9, "mean_absolute_difference_in_changes_between_members_as_percent_of_their_mean_size": 5.5}, "PBEsol against r²SCAN+rVV10": {"on_each_member's_sign": {"agree": 3, "disagree": 0}, "on_each_pair's_order": {"agree": 3, "disagree": 0}, "mean_difference": 2.5, "mean_absolute_difference_as_percent_of_the_mean_size": 12.3, "mean_absolute_difference_in_changes_between_members_as_percent_of_their_mean_size": 8.2}, "LDA against r²SCAN+rVV10": {"on_each_member's_sign": {"agree": 3, "disagree": 0}, "on_each_pair's_order": {"agree": 3, "disagree": 0}, "mean_difference": 3.17, "mean_absolute_difference_as_percent_of_the_mean_size": 15.6, "mean_absolute_difference_in_changes_between_members_as_percent_of_their_mean_size": 11.8}}}, {"quantity": "the wurtzite phase's C33, in GPa", "methods_and_checks": ["DFT, for one domain at 0 K, from structures that the learned potential PET-MAD proposed. Each functional has its own relaxations. Against measurements, the stiffness of stress-free cells in r²SCAN+rVV10 had errors of −16 to +14% (19 values) in AlN and its alloys."], "members": [{"member": "n = 0 (Al48N48)", "r²SCAN+rVV10": 293.0, "r²SCAN": 294.0, "PBEsol": 264.0, "LDA": 275.0}, {"member": "n = 4 (Al40Zn4Hf4N48)", "r²SCAN+rVV10": 239.0, "r²SCAN": 241.0, "PBEsol": 212.0, "LDA": 221.0}, {"member": "n = 8 (Al32Zn8Hf8N48)", "r²SCAN+rVV10": 198.0, "r²SCAN": 199.0, "PBEsol": 178.0, "LDA": 188.0}], "agreement": {"margin": 1.5, "all methods": {"on_each_member's_sign": {"agree": 3, "disagree": 0}, "on_each_pair's_order": {"agree": 3, "disagree": 0}}, "r²SCAN against r²SCAN+rVV10": {"on_each_member's_sign": {"agree": 3, "disagree": 0}, "on_each_pair's_order": {"agree": 3, "disagree": 0}, "mean_difference": 1.33, "mean_absolute_difference_as_percent_of_the_mean_size": 0.5, "mean_absolute_difference_in_changes_between_members_as_percent_of_their_mean_size": 1.1}, "PBEsol against r²SCAN+rVV10": {"on_each_member's_sign": {"agree": 3, "disagree": 0}, "on_each_pair's_order": {"agree": 3, "disagree": 0}, "mean_difference": -25.3, "mean_absolute_difference_as_percent_of_the_mean_size": 10.4, "mean_absolute_difference_in_changes_between_members_as_percent_of_their_mean_size": 9.5}, "LDA against r²SCAN+rVV10": {"on_each_member's_sign": {"agree": 3, "disagree": 0}, "on_each_pair's_order": {"agree": 3, "disagree": 0}, "mean_difference": -15.3, "mean_absolute_difference_as_percent_of_the_mean_size": 6.3, "mean_absolute_difference_in_changes_between_members_as_percent_of_their_mean_size": 8.4}}}]}